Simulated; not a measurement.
{"formula": "LiBaCoF6", "space_group": "P2_1/c", "property": "relaxed structure and formation energy", "method": {"name": "r²SCAN+U (U = 2.3 eV on Co)", "program": "dft", "known_error": "On oxides and halides with a U in our tests, it missed measured formation enthalpies by 0.03 eV per atom and volumes by 1% on average. Its competing phases and elements may have used any of our builds. Put on one zero, their energies agreed within 0.13 meV per atom in nine of ten, but about one magnetic run in fifty ended in another state."}, "notes": ["The hull is built from a list of measured and predicted phases of these elements, in the same method. Most of those were relaxed by a learned potential and then loosely by DFT, which in a few left the potential's cell as it was.", "The energies of the metals with a U, and of O₂, F₂ and Cl₂, each have a shift that is fitted to measured formation enthalpies.", "In our tests on fluorides of Cr and Co, the method favoured the metal's higher valence by about 0.2 eV per metal atom, which bears on the energy above the hull.", "A label such as F1 counts that element's sites, in the structure's order.", "The formation energy is relative to bcc Li, bcc Ba, Co's fitted energy and F₂'s fitted energy.", "Our list of phases has no other structure of this formula, so none was compared.", "In our tests on five chlorides and bromides, the gap in r²SCAN with a U was up to 1.5 eV too narrow. We have tested no fluoride, whose gap may be several eV too narrow.", "r²SCAN+U can choose the wrong magnetic order, or give one to a crystal that really has none."], "caution": "Some of these results are doubtful; see the notes after them.", "values": {"formation_energy_eV_per_atom": -3.113, "energy_above_hull_meV_per_atom": 2, "band_gap_eV": 2.79, "gap_is_direct": true, "least_direct_gap_eV": 2.79, "density_g_per_cm3": 4.46, "volume_Å3_per_atom": 13.11, "magnetic_order": "antiferromagnetic", "kind_of_order_is_decided_in_this_method": true, "net_moment_μB_per_formula_unit": 0.0, "dimensions_of_bonding": 3, "is_polar": false, "nearest_neighbours_Å": {"Co–F": 1.84, "Li–F": 1.88, "Ba–F": 2.64}, "neighbours": {"Li": "5 F (4 at 1.88 to 1.95 and 1 at 2.24 Å)", "Ba": "10 F at 2.64 to 2.94 Å [2 more F at 3.22 to 3.23 Å]", "Co": "6 F at 1.84 to 1.98 Å [CoF₆ octahedron, angles 83 to 101°]", "F1": "1 Co at 1.94 Å, 1 Li at 2.24 Å and 2 Ba at 2.64 and 2.89 Å", "F2, F5 and F6": "1 Li at 1.88 to 1.95 Å, 1 Co at 1.95 to 1.98 Å and 2 Ba at 2.69 to 2.90 Å", "F3": "1 Co at 1.86 Å and 1 Ba at 2.74 Å", "F4": "1 Co at 1.84 Å, 1 Li at 1.89 Å and 1 Ba at 2.94 Å"}, "shortest_distances_of_other_pairs_Å": {"Li–Co": 3.02, "Ba–Co": 3.63, "Li–Ba": 3.77}, "lowest_mixture_of_other_formulas": [{"formula": "BaCoF5", "space_group": "P2_12_12_1", "share_of_atoms": 0.778, "formation_energy_eV_per_atom": -3.095, "structure_is_by_analogy": true}, {"formula": "LiF", "space_group": "Fm-3m", "share_of_atoms": 0.222, "formation_energy_eV_per_atom": -3.182, "structure_is_from": "the Materials Project"}], "energy_above_that_mixture_meV_per_atom": 2}, "measured": ["Measured at an unlisted temperature: a = 5.506 Å, b = 10.263 Å, c = 8.438 Å and β = 90.99° (Zeitschrift für Naturforschung B 37, 988, 1982; COD 7222802). The relaxed volume is 1.0% smaller. In the measured cell, the relaxed fractional coordinates put the farthest atom 0.32 Å from its measured place.", "Measured: volume 13.24 Å³/atom (diffraction)."], "structure": {"cell": {"a": 5.543, "b": 10.188, "c": 8.36, "beta": 91.28}, "sites": [["Li", "4e", 0.2324, 0.0772, 0.1944], ["Ba", "4e", 0.3126, 0.6996, -0.005], ["Co", "4e", 0.2242, 0.08, 0.768], ["F", "4e", 0.1037, 0.6309, 0.6863], ["F", "4e", 0.1075, 0.6007, 0.2852], ["F", "4e", 0.1423, 0.0999, 0.5519], ["F", "4e", 0.3234, 0.0909, 0.979], ["F", "4e", 0.3785, 0.2457, 0.2494], ["F", "4e", 0.4819, 0.5023, 0.8156]], "relaxed_in": "r²SCAN+U (U = 2.3 eV on Co)", "before_relaxation": {"source": "a measured one from the Crystallography Open Database", "space_group": "P2_1/c", "cell": {"a": 5.506, "b": 10.263, "c": 8.438, "beta": 90.99}, "sites": [["Li", "4e", 0.2434, 0.0892, 0.1807], ["Ba", "4e", 0.3009, 0.6877, 0.0025], ["Co", "4e", 0.2392, 0.088, 0.7695], ["F", "4e", 0.0757, 0.6577, 0.6933], ["F", "4e", 0.1054, 0.5816, 0.2924], ["F", "4e", 0.1625, 0.0912, 0.5538], ["F", "4e", 0.3419, 0.1015, 0.9772], ["F", "4e", 0.3962, 0.2458, 0.2437], ["F", "4e", 0.4612, 0.5067, 0.7966]]}}, "notes_on_the_results": {"notes": ["DFT reaches this structure both by itself and after a learned potential has taken the relaxation's first steps. No distortion of lower symmetry was looked for, except any that an order of spins or orbitals brings, so the crystal may be unstable against one.", "The lowest orders that were compared lie within 1 meV per magnetic atom of each other, so in this method the crystal would order only below about 10 K, if at all, unless other pairs of spins couple more strongly.", "Through its 5 F, Li shares edges with 3 Ba and 1 Co, and corners with 3 Ba and 3 Co. Through its 10 F, Ba shares faces with 2 Ba, edges with 3 Li, 1 Ba and 4 Co, and corners with 3 Li and 2 Co. Through its 6 F, Co shares edges with 1 Li and 4 Ba, and corners with 3 Li and 2 Ba.", "The relaxed crystal is itself among the listed phases, one from the Materials Project, and the Materials Project or the COD lists a sample in its space group.", "Occupations of the d shells' natural orbitals, out of 1 for each spin, with U = 2.3 eV on Co: Co, majority 1.00 × 3, 0.99 × 2 and minority 1.00, 0.31, 0.19, 0.12 × 2.", "The electrons with a U may settle in several states, and this is the lowest that a search found in this cell.", "The band gap is direct, at the zone-boundary point k = (0.5, 0, 0). The conduction bands are as low at the zone-boundary point k = (0, 0, 0.5), to within 0.01 eV. Here k is in the reciprocal axes of the conventional cell."]}, "run_times": {"relaxation_and_ground_state": ["The learned potential PET-OMat, first guess at the structure, which DFT may not use (36 atoms): 16 s on 4 vCPUs (AMD EPYC).", "r²SCAN+U single point, 39 runs: from 11 s (36 atoms, 84 k-points) to 2.7 min (36 atoms, 84 k-points, spin-polarised) on 16 vCPUs, summing to 27 min.", "r²SCAN+U single point, 10 runs (36 atoms, 12 k-points, light settings): from 25 s to 76 s (spin-polarised) on 4 vCPUs (Intel Xeon), summing to 9.2 min.", "r²SCAN+U search for the lowest filling of the orbitals, 6 runs (36 atoms, 6 k-points, spin-polarised, light settings): 2.1 to 24 min each on 4 vCPUs (Intel Xeon), summing to 80 min.", "r²SCAN+U relaxation, 10 runs (36 atoms): from 24 s to 2.2 min (both of those: 24 k-points, spin-polarised, 8 steps) on 16 vCPUs, summing to 8.7 min.", "r²SCAN+U single point with band energies, 2 runs (36 atoms, 84 k-points, spin-polarised): 50 s (bands at 30 k-points) and 4.1 min (bands at 76 k-points) on 16 vCPUs.", "Together these used 17 vCPU-hours."]}}